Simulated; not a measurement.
{"step": "Ni(Me-amd)* → Ni* + Me-amd*", "covered_by": "CN*, 4 in the cell, or 4.3 a nm²", "abbreviations": {"Me-amd": "N,N'-dimethylacetamidinate, C4H9N2"}, "face": "NiAl(110)", "about": "Part of a network of reactions for the thermal atomic layer deposition of NiAl on itself. The slab was cut from the crystal at rev-vdW-DF2's lattice (a = 2.881 Å), and is 6.2 Å thick, with its lowest 50% of atoms held and Al and Ni outermost. In rev-vdW-DF2 it had the lowest surface energy of 8 endings of 5 low-index faces that aren't polar, each in its smallest cell, at chemical potentials midway between those of the film's equilibria with its two neighbouring solids. In rev-vdW-DF2's tests of this slab with Cl, CO and an adatom, a finer k-mesh than the energies' moved an energy of adsorption by up to 0.02 eV (1.2%), a wider cell (where the site was the same) by 0.01 eV (1.1%), and more held layers by 0.04 eV (2.9%), where the percentages are of those energies' mean size.", "method": "Plane-wave PAW DFT in our DFT code. rev-vdW-DF2 made the structures and vibrations, from starts that learned potentials proposed, and r²SCAN+rVV10, optB88-vdW and RPBE are single points on those structures. optB88-vdW is close kin to rev-vdW-DF2, so their agreement shows little. RPBE has no dispersion, so it binds large fragments too weakly, to the slab and to each other. A star marks what is adsorbed. Energies are electronic, with no zero-point energy unless they say so. PET-MAD ran with D3 dispersion. The slab is Al32Ni32, with its lowest 32 atoms held, in a cell of 0.94 nm² by 25 Å, with a dipole correction. Its k-mesh is 2×2 shifted for structures and 3×3 for energies, which are extrapolated from a Gaussian smearing of 0.2 eV. Each energy had a search for lower electronic states. rev-vdW-DF2's also tested for a magnet, and the other methods have spin only where it found one. In a bond or a structure the slab's atoms are marked (s) and the layer's (l), and z is from the slab's highest atom under the layer alone. Atoms count as bonded within 1.22 times the sum of their covalent radii plus 0.1 Å, and hollows of different stacking aren't told apart. Wavenumbers are with the slab held still, so by the reduced mass the stretch of a bond to one of its atoms is too low, by up to about half where that atom is much the lighter. The layer is held still too, so the stretch of a heavy atom's bond to one of its light atoms can be several times too low. The layer's copies are spectators, and whatever the equation names is added to them. Every structure has that same count, which stay whole on the slab but are arranged anew, and its energy is taken against the layer alone, as its own search arranged it, which needn't be the lowest way. What is added can squeeze the spectators into the rest of a small cell, which can cost more than on a wide face at this coverage. Only a metal atom that is added, bare or in a complex, may bond to spectators, and not if one of its ligands is their like. Any other bond to one counts as another species, and so as another step. Whether such a layer would form, or last at a process's temperature, isn't tested here. Each reactant and product is at its lowest found, in a cell of its own with the whole layer.", "the_layer_alone_in_rev-vdW-DF2": {"copies_by_their_bonds": {"C to 1 Al and 2 Ni; N to 1 Al and 2 Ni": 4}}, "search": "The learned potential PET-MAD began 32 scans, tried tops in 64 further arrangements of the spectators, and refined the lowest. DFT tried 1 of its lowest paths, and a lower one may exist. Moves between sites, of the spectators too, are taken to be faster than the step.", "known_errors": ["Against 15 barriers of small molecules on Ru, Rh, Ir and NiAl, derived from measurements (three are those of functionals that match molecular beams, one of them RPBE), the mean absolute error was 0.41 eV (46% of the mean size) in rev-vdW-DF2, 0.50 (55%) in r²SCAN+rVV10, 0.35 (39%) in optB88-vdW and 0.16 (18%) in RPBE. On average rev-vdW-DF2 put the 7 from the gas 0.56 eV (77%) too low, the 5 splittings on the surface 0.29 eV (31%) too low and the 3 recombinations 0.28 eV (22%) too high. In rev-vdW-DF2, 29 differences between them of over 0.2 eV (0.87 on average) were 58% off, and 86% had the right sign. So rev-vdW-DF2 missed our pass mark (0.2 eV and 25%, with differences under 50% off and 85% right in sign). RPBE met it. Trends between faces are barely tested. No measured case had a halogen, a precursor or a large ligand, or was on Mo or a silicide.", "In all 26 whole reactions that were checked against tabulated enthalpies (of metal halides, carbonyls and RuO₄), all four methods put the way from the gaseous precursor to the film too far uphill, by a mean 1.6 to 1.9 eV a molecule (47% to 57% of the mean size). Their spread doesn't show this error, and how it's shared among the steps is unknown.", "That check is of clean faces. Among spectators only two values were checked, water's binding among O on Ru and CO's barrier to burning among O on Rh (with 0.44 of a layer, against the measured 0.5), and the mean absolute error was 0.18 eV (20% of the mean size) in rev-vdW-DF2, 0.33 (37%) in r²SCAN+rVV10, 0.18 (21%) in optB88-vdW and 0.27 (30%) in RPBE. These are too few for a pass.", "A lower arrangement may exist. A fragment that is no step's reactant has seldom had such a start.", "Of 161 random states and tops on covered faces, a search twice as long from another seed found one lower by over 0.1 eV for 29 (18%), by 1.12 eV at most, and only a higher one for 25. It found one for 1 of the 2 that had none.", "In 14 random cases with no spin in the narrower cells, VASP's r²SCAN+rVV10 gave the saddles' heights over their two ends within 0.008 eV of this program's on average (1.0% of their mean size), and 0.04 eV at worst."], "outcome": "The top is a saddle that was converged on DFT's forces, with a negative curvature along its mode. DFT relaxations from its two sides gave the structures before and after it. Those could stop at 0.05 eV/Å, so either may be a shelf and no true minimum.", "top_above_the_reactants_eV": {"covered": {"rev-vdW-DF2": 0.13, "r²SCAN+rVV10": 0.21, "optB88-vdW": 0.2, "RPBE": 0.18, "range": "0.08 eV, 44% of their mean size (0.08 eV without RPBE)"}, "clean": {"rev-vdW-DF2": 0.43, "r²SCAN+rVV10": 0.49, "optB88-vdW": 0.44, "RPBE": 0.78}}, "top_above_the_products_eV": {"covered": {"rev-vdW-DF2": 0.64, "r²SCAN+rVV10": 0.82, "optB88-vdW": 0.61, "RPBE": 0.78, "range": "0.21 eV, 29% of their mean size (0.21 eV without RPBE)"}, "clean": {"rev-vdW-DF2": 0.2, "r²SCAN+rVV10": 0.16, "optB88-vdW": 0.23, "RPBE": 0.4}}, "reaction_energy_eV": {"covered": {"rev-vdW-DF2": -0.51, "r²SCAN+rVV10": -0.61, "optB88-vdW": -0.41, "RPBE": -0.6, "range": "0.20 eV, 38% of their mean size (0.20 eV without RPBE)", "signs": "agree"}, "clean": {"rev-vdW-DF2": 0.23, "r²SCAN+rVV10": 0.32, "optB88-vdW": 0.21, "RPBE": 0.38}}, "rise_of_the_top_from_the_clean_face_eV": {"rev-vdW-DF2": -0.91, "r²SCAN+rVV10": -0.63, "optB88-vdW": -0.96, "RPBE": -1.06, "range": "0.43 eV, 48% of their mean size (0.33 eV without RPBE)", "signs": "agree"}, "rates": {"about": "By transition-state theory, at kT/h over the highest in free energy of the top and the two sides, with no tunnelling, diffusion or count of equivalent paths. Where two fragments meet, a constant is per site, and is to be multiplied by both coverages. The adsorbate's atoms vibrate harmonically on a rigid slab, with imaginary modes and those under 50 cm⁻¹ raised to that, which understates the entropy of what is loosely bound. They leave out the layer's own vibrations and the entropy of its arrangements.", "°C": [200, 300, 400], "forward": {"rev-vdW-DF2_zero_point_change_to_the_top_eV": 0.0, "rev-vdW-DF2_prefactor_over_the_top_at_300_°C_per_s": "1.1e+12", "log10_rate_constant_per_s": {"rev-vdW-DF2": [10.7, 10.9, 11.1], "r²SCAN+rVV10": [9.8, 10.2, 10.5], "optB88-vdW": [9.9, 10.3, 10.5], "RPBE": [10.1, 10.4, 10.7], "range": [0.9, 0.7, 0.6], "range_without_RPBE": [0.9, 0.7, 0.6]}}, "backward": {"rev-vdW-DF2_zero_point_change_to_the_top_eV": -0.01, "rev-vdW-DF2_prefactor_over_the_top_at_300_°C_per_s": "1.9e+12", "log10_rate_constant_per_s": {"rev-vdW-DF2": [5.6, 6.8, 7.6], "r²SCAN+rVV10": [3.7, 5.2, 6.3], "optB88-vdW": [5.9, 7.0, 7.8], "RPBE": [4.0, 5.5, 6.5], "range": [2.2, 1.8, 1.5], "range_without_RPBE": [2.2, 1.8, 1.5]}}}, "in_rev-vdW-DF2": {"apart": {"Ni(Me-amd)*": "Ni to 2 Al and 1 Ni; N to 1 Al; Ni to a spectator's C", "Ni*": "Ni to 2 Al and 1 Ni; Ni to a spectator's C; Ni to a spectator's N", "Me-amd*": "N to 1 Al (×2)"}, "along_the_path": {"before": {"eV_against_the_top_on_the_structures_mesh": 0.0, "parting_Ni1–N6_Å": 2.26, "bonded": "Ni to 2 Al and 2 Ni; N to 1 Al (×2); Ni to a spectator's N (×2)"}, "top": {"eV_against_the_top_on_the_structures_mesh": 0.0, "parting_Ni1–N6_Å": 2.42, "bonded": "Ni to 1 Al and 2 Ni; N to 1 Al (×2); Ni to a spectator's N (×2)"}, "after": {"eV_against_the_top_on_the_structures_mesh": -0.07, "parting_Ni1–N6_Å": 3.4, "bonded": "Ni to 1 Al and 1 Ni; N to 1 Al (×2); Ni to a spectator's N (×2)"}}, "at_the_top": {"bonds_to_the_slab_Å": {"Ni1–Al(s)": [2.42], "Ni1–Ni(s)": [2.5, 2.65], "N6–Al(s)": [1.98], "N12–Al(s)": [1.97]}, "own_bonds_Å": {"C2–N6": 1.48, "N6–C7": 1.36, "C7–C8": 1.5, "C7–N12": 1.33, "N12–C13": 1.47}, "bader_charge_e": -0.45, "bader_charges_e": {"Ni1": 0.34, "C2": 0.31, "N6": -1.32, "C7": 1.0, "C8": 0.02, "N12": -1.34, "C13": 0.32}, "work_function_eV": {"the_layer_alone": 4.91, "with_it": 4.35}, "wavenumbers_cm-1": "44 88 103 121 125 141 148 194 200 227 237 243 259 346 364 438 519 572 615 812 951 1002 1015 1070 1081 1087 1119 1122 1333 1347 1381 1404 1409 1423 1434 1441 1444 1454 1493 2930 2932 2959 2994 2999 3014 3046 3053 3095", "to_the_nearest_spectators_Å": ["Ni1–N(l) 1.87", "Ni1–N(l) 1.88", "H5–N(l) 2.61"], "structure_Å": "Ni1 0.00 0.00 1.85; C2 -1.30 2.55 3.13; H3 -0.58 2.20 3.88; H4 -2.08 3.15 3.61; H5 -0.75 3.21 2.46; N6 -1.88 1.44 2.34; C7 -2.74 0.60 2.98; C8 -2.75 0.55 4.49; H9 -1.95 1.14 4.93; H10 -2.63 -0.49 4.83; H11 -3.71 0.92 4.88; N12 -3.55 -0.21 2.31; C13 -4.34 -1.17 3.10; H14 -5.03 -1.71 2.44; H15 -3.69 -1.91 3.59; H16 -4.96 -0.67 3.85; Al(s) 1.34 -0.59 -0.08; Ni(s) 0.35 1.69 -0.17; Ni(s) -1.20 -0.57 -0.27; Al(s) -1.99 1.77 0.39; Al(s) -3.66 -0.43 0.35; N(l) 1.86 -0.01 2.06; N(l) -0.92 -1.61 2.13; N(l) -0.10 5.73 2.64"}}, "doubts": ["Some of these results are doubtful; see the notes after them."], "notes_on_the_results": {"doubts": ["Ni(Me-amd)*, with the layer, moves an atom of the slab by about 0.78 Å, so it doesn't simply lie on the face as that was cut.", "On a rigid slab the saddle has no imaginary mode, so its lowest one is left out of the rates."]}, "run_times": ["a search for a fragment's layers with the learned potential PET-MAD (96 atoms): 3,418 s on 16 vCPUs (AMD EPYC).", "anneals by molecular dynamics, and relaxations with a learned potential, and not DFT (72 atoms): 94 s on one shared H100.", "relaxations with a learned potential, and not DFT (72 atoms): 1 s on one shared H100.", "rev-vdW-DF2 relaxation of a slab in our DFT code, 5 runs (72 atoms): 33 to 117 s each on 16 vCPUs (AMD EPYC, Intel Xeon).", "rev-vdW-DF2 single point on a slab in our DFT code, with a search for lower electronic states, 4 runs (72 to 88 atoms): 18 to 437 s each on 16 vCPUs (AMD EPYC, Intel Xeon).", "a search for a fragment's poses with the learned potential PET-MAD (80 atoms): 884 s on 16 vCPUs (AMD EPYC).", "a search for a step's saddles with the learned potential PET-MAD, 2 runs (80 to 88 atoms): 1,165 to 1,853 s each on 16 vCPUs (AMD EPYC, Intel Xeon).", "a search for a fragment's poses among spectators with the learned potential PET-MAD (88 atoms): 360 s on 16 vCPUs (AMD EPYC).", "rev-vdW-DF2 search for a saddle and its ends in our DFT code, with the learned potential PET-MAD choosing the steps (88 atoms): 328 s on 16 vCPUs (AMD EPYC).", "r²SCAN+rVV10 single point on a slab in our DFT code, with a search for lower electronic states, 2 runs (72 to 88 atoms): 134 to 135 s each on 16 vCPUs (AMD EPYC).", "optB88-vdW single point on a slab in our DFT code, with a search for lower electronic states, 2 runs (72 to 88 atoms): 46 to 110 s each on 16 vCPUs (AMD EPYC, Intel Xeon).", "RPBE single point on a slab in our DFT code, with a search for lower electronic states, 2 runs (72 to 88 atoms): 25 to 180 s each on 16 vCPUs (AMD EPYC, Intel Xeon).", "rev-vdW-DF2 force constants of an adsorbate by finite differences in our DFT code, 3 runs (88 atoms): 418 to 1,140 s each on 16 vCPUs (AMD EPYC, Intel Xeon)."]}